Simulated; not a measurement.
{"formula": "C12OBr10", "space_group": "P-1", "property": "effective masses", "method": {"name": "r²SCAN+rVV10 without spin–orbit coupling or phonons, as the bare bands' conductivity masses, averaged over each edge's carriers at 300 K", "program": "The DFT code and BoltzTraP2 26.3.1"}, "notes": ["A carrier's mass is the harmonic mean over directions.", "The distance to the next band is the least at one k-point, among the states within 0.1 eV of the edge.", "A density-of-states mass gives the effective density of states at 300 K, and can lie under the conductivity mass where a band isn't parabolic.", "Coordinates of k are in the reciprocal axes of the conventional cell.", "The remaining notes are on the crystal's structure and ground state.", "In a crystal of molecules, the gap in r²SCAN+rVV10 was typically 35 to 45% narrower than by G₀W₀ in our tests."], "caution": "Some of these results are doubtful; see the notes after them.", "values": {"electron_mass_mₑ": 0.76, "electron_masses_by_direction_mₑ": {"at 19° from the normal to the ac plane": 0.53, "at 19° from [111]": 0.66, "at 13° from [10−1]": 1.9}, "electron_density_of_states_mass_mₑ": 0.8, "effective_density_of_conduction_states_at_300_K_per_cm3": 1.8e+19, "conduction_bottom_at": "Γ", "distance_to_the_next_conduction_band_eV": 0.25, "hole_mass_mₑ": 5.6, "hole_masses_by_direction_mₑ": {"at 7° from a": 2.7, "at 15° from [01−1]": 9.5, "at 18° from [1−1−1]": 16}, "hole_density_of_states_mass_mₑ": 4.9, "effective_density_of_valence_states_at_300_K_per_cm3": 2.7e+20, "valence_top_at": "zone-boundary point k = (0.5, 0, 0.5)", "distance_to_the_next_valence_band_eV": 0.03}, "structure": {"cell": {"a": 8.23, "b": 8.922, "c": 14.31, "alpha": 80.16, "beta": 84.18, "gamma": 63.39}, "sites": [["C", "2i", 0.0063, 0.257, 0.3905], ["C", "2i", 0.0297, 0.6358, 0.1427], ["C", "2i", 0.0365, 0.3587, 0.182], ["C", "2i", 0.0415, 0.2069, 0.4874], ["C", "2i", 0.1125, 0.5891, 0.875], ["C", "2i", 0.1133, 0.4681, 0.1869], ["C", "2i", 0.1277, 0.3086, 0.9088], ["C", "2i", 0.1275, 0.1606, 0.3242], ["C", "2i", 0.1903, 0.0552, 0.5185], ["C", "2i", 0.1968, 0.4223, 0.9191], ["C", "2i", 0.2769, 0.0092, 0.3555], ["C", "2i", 0.3077, 0.9553, 0.4522], ["O", "2i", 0.105, 0.1967, 0.2282], ["Br", "2i", 0.1118, 0.6555, 0.4233], ["Br", "2i", 0.128, 0.7846, 0.1543], ["Br", "2i", 0.2002, 0.7478, 0.8826], ["Br", "2i", 0.2093, 0.5509, 0.6479], ["Br", "2i", 0.232, 0.9855, 0.649], ["Br", "2i", 0.2476, 0.0818, 0.9656], ["Br", "2i", 0.3298, 0.3844, 0.2531], ["Br", "2i", 0.4076, 0.3517, 0.9878], ["Br", "2i", 0.4328, 0.8843, 0.2624], ["Br", "2i", 0.4914, 0.2485, 0.5073]], "relaxed_in": "r²SCAN+rVV10", "starting_structure": "a measured one from the Crystallography Open Database"}, "ground_state": {"method": "r²SCAN+rVV10", "program": "dft", "energy_above_hull_meV_per_atom": 264, "magnetic_order": "none"}, "notes_on_the_results": {"on_the_method": {"known_error": "We have no test on crystals of molecules or on bands as narrow as its holes', whose masses depend strongly on the functional, and whose real carriers often hop as small polarons."}}, "run_times": {"this_property": ["r²SCAN+rVV10 single point with band energies, 6 runs (46 atoms, 12 k-points): from 6 s (bands at 1 k-point) to 3.8 min (bands at 320 k-points) on 16 vCPUs, summing to 8.3 min.", "BoltzTraP2, band interpolation and Boltzmann transport (46 atoms, 10 bands, 550 irreducible k-points): 5 s on 4 vCPUs (AMD EPYC).", "Together these used 2.2 vCPU-hours."]}}